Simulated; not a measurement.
{"fragment": "C2H2", "formula": "C2H2", "covered_by": "AlCl*, 4 in the cell, or 4.4 a nm²", "face": "CoAl(110)", "about": "Part of a network of reactions for the thermal atomic layer deposition of CoAl on itself. The slab was cut from the crystal at rev-vdW-DF2's lattice (a = 2.839 Å), and is 6.2 Å thick, with its lowest 50% of atoms held and Al and Co outermost. It's the face that NiAl and RhAl have lowest in rev-vdW-DF2, and its surface energy is 5% above that of CoAl's own lowest, (210), at the middle of the film's range of chemical potentials. In rev-vdW-DF2's tests of this slab with Cl, CO and an adatom, a finer k-mesh than the energies' moved an energy of adsorption by up to 0.02 eV (0.8%), a wider cell (where the site was the same) by 0.006 eV (0.3%), and more held layers by 0.04 eV (1.9%), where the percentages are of those energies' mean size. The clean slab has no moment in rev-vdW-DF2, but r²SCAN+rVV10 has a magnetic state that is 41 meV an atom lower, which isn't used.", "method": "Plane-wave PAW DFT in our DFT code. rev-vdW-DF2 made the structures and vibrations, from starts that learned potentials proposed, and r²SCAN+rVV10, optB88-vdW and RPBE are single points on those structures. optB88-vdW is close kin to rev-vdW-DF2, so their agreement shows little. RPBE has no dispersion, so it binds large fragments too weakly, to the slab and to each other. A star marks what is adsorbed. Energies are electronic, with no zero-point energy unless they say so. PET-MAD ran with D3 dispersion. The slab is Al32Co32, with its lowest 32 atoms held, in a cell of 0.91 nm² by 22.5 Å, with a dipole correction. Its k-mesh is 2×2 shifted for structures and 3×3 shifted for energies, which are extrapolated from a Gaussian smearing of 0.2 eV. Each energy had a search for lower electronic states. rev-vdW-DF2's also tested for a magnet, and the other methods have spin only where it found one. In a bond or a structure the slab's atoms are marked (s) and the layer's (l), and z is from the slab's highest atom under the layer alone. Atoms count as bonded within 1.22 times the sum of their covalent radii plus 0.1 Å, and hollows of different stacking aren't told apart. Wavenumbers are with the slab held still, so by the reduced mass the stretch of a bond to one of its atoms is too low, by up to about half where that atom is much the lighter. The layer is held still too, so the stretch of a heavy atom's bond to one of its light atoms can be several times too low. The layer's copies are spectators, and whatever the equation names is added to them. Every structure has that same count, which stay whole on the slab but are arranged anew, and its energy is taken against the layer alone, as its own search arranged it, which needn't be the lowest way. What is added can squeeze the spectators into the rest of a small cell, which can cost more than on a wide face at this coverage. Only a metal atom that is added, bare or in a complex, may bond to spectators, and not if one of its ligands is their like. Any other bond to one counts as another species, and so as another step. Whether such a layer would form, or last at a process's temperature, isn't tested here.", "the_layer_alone_in_rev-vdW-DF2": {"copies_by_their_bonds": {"Al to 2 Al and 2 Co": 4}}, "known_errors": ["Against 9 binding energies of H, O and small molecules on Ru, Rh and Ir, derived from measurements, the mean absolute error was 0.33 eV (29% of the mean size) in rev-vdW-DF2, 0.49 (43%) in r²SCAN+rVV10, 0.33 (29%) in optB88-vdW and 0.29 (25%) in RPBE. In rev-vdW-DF2, all of them were too strong. RPBE's error is mostly that of NH₃ and two alkanes, which it binds too weakly or not at all. In rev-vdW-DF2, 7 differences between them of over 0.2 eV (0.61 on average) were 25% off, and 100% had the right sign. So rev-vdW-DF2 missed our pass mark (0.2 eV and 25%, with differences under 50% off and 85% right in sign). Trends between faces are barely tested. No measured case had a halogen, a precursor or a large ligand, or was on Mo or a compound.", "That check is of clean faces. Among spectators only two values were checked, water's binding among O on Ru and CO's barrier to burning among O on Rh (with 0.44 of a layer, against the measured 0.5), and the mean absolute error was 0.18 eV (20% of the mean size) in rev-vdW-DF2, 0.33 (37%) in r²SCAN+rVV10, 0.18 (21%) in optB88-vdW and 0.27 (30%) in RPBE. These are too few for a pass.", "A lower arrangement may exist. A fragment that is no step's reactant has seldom had such a start.", "Of 161 random states and tops on covered faces, a search twice as long from another seed found one lower by over 0.1 eV for 29 (18%), by 1.12 eV at most, and only a higher one for 25. It found one for 1 of the 2 that had none.", "In 14 random cases with no spin in the narrower cells, VASP's r²SCAN+rVV10 gave the saddles' heights over their two ends within 0.008 eV of this program's on average (1.0% of their mean size), and 0.04 eV at worst."], "search": "The learned potential PET-MAD relaxed 72 starts, and then 32 changes to the lowest. Some were set aside, as it bonded to a spectator (3 starts). Another learned potential relaxed the lowest again. DFT relaxed 5 of the proposed structures.", "reaction": "C2H2(g) → C2H2*", "its_energy_eV": {"covered": {"rev-vdW-DF2": -3.07, "r²SCAN+rVV10": -3.54, "optB88-vdW": -2.92, "RPBE": -2.21, "range": "1.33 eV, 45% of their mean size (0.62 eV without RPBE)", "signs": "agree"}, "clean": {"rev-vdW-DF2": -3.06, "r²SCAN+rVV10": -3.48, "optB88-vdW": -2.9, "RPBE": -2.31}}, "rise_from_the_clean_face_eV": {"rev-vdW-DF2": -0.01, "r²SCAN+rVV10": -0.06, "optB88-vdW": -0.02, "RPBE": 0.1, "range": "0.16 eV, of values near zero (0.05 eV without RPBE)", "signs": "differ, but only by RPBE's"}, "in_rev-vdW-DF2": {"bonded": "C to 1 Al and 2 Co (×2)", "bonded_on_the_clean_face": "C to 1 Al and 2 Co (×2)", "bonds_to_the_slab_Å": {"C1–Co(s)": [2.04, 2.04], "C1–Al(s)": [2.05], "C3–Co(s)": [2.03, 2.03], "C3–Al(s)": [2.07]}, "own_bonds_Å": {"C1–H2": 1.1, "C1–C3": 1.37, "C3–H4": 1.1}, "bader_charge_e": -1.26, "bader_charges_e": {"C1": -0.74, "H2": 0.1, "C3": -0.71, "H4": 0.08}, "work_function_eV": {"the_layer_alone": 5.86, "with_it": 5.61}, "wavenumbers_cm-1": "260 311 350 467 480 745 826 924 1098 1339 2963 2975", "to_the_nearest_spectators_Å": ["H4–Al(l) 2.84", "C1–Al(l) 4.18", "C1–Al(l) 4.18"], "structure_Å": "C1 0.00 0.00 1.29; H2 0.50 -0.35 2.20; C3 -1.12 0.79 1.29; H4 -1.60 1.13 2.22; Al(s) 1.21 -0.85 -0.13; Co(s) -1.31 -0.64 -0.13; Co(s) 0.17 1.45 -0.13; Al(s) -2.29 1.62 -0.21; Al(l) -3.89 2.75 1.77; Al(l) 4.15 0.23 1.71; Al(l) 1.17 -3.99 1.71"}, "run_times": ["a search for a fragment's layers with the learned potential PET-MAD (84 atoms): 1,362 s on 16 vCPUs (AMD EPYC).", "anneals by molecular dynamics, and relaxations with a learned potential, and not DFT (72 atoms): 92 s on one shared H100.", "relaxations with a learned potential, and not DFT, 2 runs (72 to 76 atoms): 1 s each on one shared H100.", "rev-vdW-DF2 relaxation of a slab in our DFT code, 10 runs (72 to 76 atoms): 36 to 244 s each on 16 vCPUs (AMD EPYC, Intel Xeon).", "rev-vdW-DF2 single point on a slab in our DFT code, with a search for lower electronic states, 3 runs (72 to 76 atoms): 34 to 745 s each on 16 vCPUs (AMD EPYC, Intel Xeon).", "a search for a fragment's poses with the learned potential PET-MAD (68 atoms): 142 s on 16 vCPUs (AMD EPYC).", "a search for a fragment's poses among spectators with the learned potential PET-MAD (76 atoms): 448 s on 16 vCPUs (Intel Xeon).", "r²SCAN+rVV10 single point on a slab in our DFT code, with a search for lower electronic states, 2 runs (72 to 76 atoms): 90 to 129 s each on 16 vCPUs (AMD EPYC, Intel Xeon).", "optB88-vdW single point on a slab in our DFT code, with a search for lower electronic states, 2 runs (72 to 76 atoms): 31 to 50 s each on 16 vCPUs (AMD EPYC, Intel Xeon).", "RPBE single point on a slab in our DFT code, with a search for lower electronic states, 2 runs (72 to 76 atoms): 24 to 37 s each on 16 vCPUs (AMD EPYC).", "rev-vdW-DF2 force constants of an adsorbate by finite differences in our DFT code (76 atoms): 261 s on 16 vCPUs (AMD EPYC)."]}